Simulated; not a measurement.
{"formula": "C24H22Na2O12P4", "space_group": "P-1", "property": "relaxed structure and formation energy", "method": {"name": "r²SCAN+rVV10", "program": "dft", "known_error": "On molecular and organic crystals with hydrogen in our tests, none with a Hubbard U, it put 14 formation energies 0.1 eV per atom below their measured enthalpies, and made volumes 5% too small, on average. Its competing phases and elements may have used any of our builds. Put on one zero, their energies agreed within 0.13 meV per atom in nine of ten, but about one magnetic run in fifty ended in another state."}, "notes": ["The hull is built from a list of measured and predicted phases of these elements, in the same method. Most of those were relaxed by a learned potential and then loosely by DFT, which in a few left the potential's cell as it was.", "The formation energy leaves out zero-point energy, which matters with so much hydrogen.", "An organic compound can lie far above the hull and still keep, since its bonds change only over high barriers.", "The groups are judged by their atoms' distances, and leave out bonds to metals.", "A label such as H1 counts that element's sites, in the structure's order.", "The formation energy is relative to bcc Na, H₂ molecules, graphite, black P (measured enthalpies usually start from red P or else from white P, which lies higher) and O₂ molecules.", "Our list of phases has no other structure of this formula, so none was compared.", "The gap in r²SCAN+rVV10 is typically 20 to 30% too narrow, by our tests."], "values": {"formation_energy_eV_per_atom": -0.675, "energy_above_hull_meV_per_atom": 111, "cohesive_energy_eV_per_atom": 5.16, "band_gap_eV": 3.12, "gap_is_direct": false, "least_direct_gap_eV": 3.14, "density_g_per_cm3": 1.81, "volume_Å3_per_atom": 9.66, "magnetic_order": "none", "covalent_groups_of_non_metals_per_formula_unit": {"C12H12O6P2": 1, "C12H10O6P2": 1}, "dimensions_of_bonding": 3, "is_polar": false, "nearest_neighbours_Å": {"H–O": 1.01, "H–C": 1.08, "C–C": 1.39, "P–O": 1.49, "Na–O": 2.25}, "neighbours": {"Na": "6 O at 2.25 to 2.44 Å [NaO₆ octahedron, angles 76 to 105°]", "H1, H3, H4, H5, H6, H7, H8 and H9": "1 C at 1.08 to 1.09 Å", "H2 and H11": "1 O at 1.03 to 1.04 Å, facing 1 O at 1.45 to 1.49 Å (O–H···O 174 to 178°)", "H10": "1 O at 1.01 Å, facing 1 O at 1.56 Å (O–H···O 171°)", "C1, C3, C5, C6, C7, C8, C10 and C11": "1 H at 1.08 to 1.09 Å and 2 C at 1.39 to 1.41 Å (C–C–C 120 to 122°)", "C2 and C12": "3 C at 1.40 to 1.48 Å", "C4 and C9": "2 C at 1.39 to 1.40 Å (119° apart) and 1 P at 1.79 to 1.80 Å", "P1 and P2": "3 O at 1.49 to 1.59 Å and 1 C at 1.79 to 1.80 Å", "O1, O4 and O6": "1 H at 1.01 to 1.04 Å, 1 P at 1.56 to 1.59 Å and 1 Na at 2.39 to 2.44 Å", "O2": "1 P at 1.49 Å and 2 Na at 2.25 and 2.30 Å", "O3": "2 H at 1.45 and 1.49 Å (bonded to other atoms) and 1 P at 1.53 Å", "O5": "1 P at 1.49 Å and 1 Na at 2.39 Å"}, "shortest_distances_of_other_pairs_Å": {"Na–Na": 3.44}, "lowest_mixture_of_other_formulas": [{"formula": "CH4", "space_group": "I-43m", "share_of_atoms": 0.312, "formation_energy_eV_per_atom": -0.258, "structure_is_from": "the Materials Project"}, {"formula": "C", "share_of_atoms": 0.297}, {"formula": "Na2HP3O9", "space_group": "P-1", "share_of_atoms": 0.234, "formation_energy_eV_per_atom": -2.28, "structure_is_from": "the Materials Project"}, {"formula": "CH5PO3", "space_group": "P2_1/c", "share_of_atoms": 0.156, "formation_energy_eV_per_atom": -1.091, "structure_is_from": "the Materials Project"}], "energy_above_that_mixture_meV_per_atom": 111}, "structure": {"cell": {"a": 5.654, "b": 7.814, "c": 14.174, "alpha": 89.19, "beta": 84.76, "gamma": 82.56}, "sites": [["Na", "2i", 0.1978, 0.3144, 0.008], ["H", "2i", 0.005, 0.0391, 0.7223], ["H", "2i", 0.0845, 0.0117, 0.1155], ["H", "2i", 0.1321, 0.5058, 0.7733], ["H", "2i", 0.1003, 0.0989, 0.5566], ["H", "2i", 0.1819, 0.1555, 0.4254], ["H", "2i", 0.2512, 0.5833, 0.6105], ["H", "2i", 0.2792, 0.2132, 0.2588], ["H", "2i", 0.3443, 0.6438, 0.4814], ["H", "2i", 0.4608, 0.718, 0.3184], ["H", "2i", 0.4462, 0.5404, 0.889], ["H", "2i", 0.5043, 0.095, 0.8974], ["C", "2i", 0.0276, 0.4745, 0.7171], ["C", "2i", 0.0357, 0.5232, 0.4504], ["C", "2i", 0.0946, 0.5172, 0.624], ["C", "2i", 0.1729, 0.6101, 0.2605], ["C", "2i", 0.1842, -0.0033, 0.6904], ["C", "2i", 0.237, 0.6091, 0.4269], ["C", "2i", 0.2397, 0.0301, 0.5952], ["C", "2i", 0.3041, 0.6519, 0.3339], ["C", "2i", 0.357, 0.911, 0.7448], ["C", "2i", 0.361, 0.1107, 0.3945], ["C", "2i", 0.4154, 0.1443, 0.2993], ["C", "2i", 0.4695, 0.9797, 0.5505], ["P", "2i", 0.2581, 0.6625, 0.1393], ["P", "2i", 0.2977, 0.8868, 0.8703], ["O", "2i", 0.0248, 0.8736, 0.8926], ["O", "2i", 0.1057, 0.5816, 0.0772], ["O", "2i", 0.2604, 0.8582, 0.1316], ["O", "2i", 0.3339, 0.0611, 0.916], ["O", "2i", 0.4547, 0.736, 0.9058], ["O", "2i", 0.4666, 0.4114, 0.88]], "relaxed_in": "r²SCAN+rVV10", "before_relaxation": {"source": "a measured one from the Crystallography Open Database", "space_group": "P-1", "cell": {"a": 5.716, "b": 7.905, "c": 14.366, "alpha": 88.1, "beta": 84.5, "gamma": 82.63}, "sites": [["Na", "2i", 0.1968, 0.3125, 0.0074], ["H", "2i", 0.0368, 0.0422, 0.718], ["H", "2i", 0.0429, 0.0239, 0.1176], ["H", "2i", 0.1179, 0.5068, 0.7625], ["H", "2i", 0.1276, 0.0936, 0.5613], ["H", "2i", 0.2103, 0.1471, 0.421], ["H", "2i", 0.2287, 0.5771, 0.6077], ["H", "2i", 0.3015, 0.1995, 0.2648], ["H", "2i", 0.3276, 0.6382, 0.4714], ["H", "2i", 0.4378, 0.7047, 0.3163], ["H", "2i", 0.4582, 0.5218, 0.8892], ["H", "2i", 0.4752, 0.0874, 0.8956], ["C", "2i", 0.026, 0.478, 0.7151], ["C", "2i", 0.0359, 0.5216, 0.4506], ["C", "2i", 0.0931, 0.5196, 0.6222], ["C", "2i", 0.1716, 0.6046, 0.26], ["C", "2i", 0.1908, 0.0035, 0.6899], ["C", "2i", 0.2363, 0.6074, 0.4243], ["C", "2i", 0.246, 0.0339, 0.5963], ["C", "2i", 0.3023, 0.6475, 0.3315], ["C", "2i", 0.3606, 0.9154, 0.7445], ["C", "2i", 0.3646, 0.1078, 0.3934], ["C", "2i", 0.4189, 0.1389, 0.3], ["C", "2i", 0.4693, 0.9808, 0.5502], ["P", "2i", 0.2552, 0.6554, 0.1389], ["P", "2i", 0.3013, 0.893, 0.8696], ["O", "2i", 0.0349, 0.8807, 0.8921], ["O", "2i", 0.1032, 0.5766, 0.0798], ["O", "2i", 0.2569, 0.8501, 0.13], ["O", "2i", 0.3388, 0.0635, 0.9134], ["O", "2i", 0.4547, 0.7414, 0.9055], ["O", "2i", 0.4718, 0.4163, 0.8807]]}}, "measured": ["Measured at 110 K: a = 5.716 Å, b = 7.905 Å, c = 14.366 Å, α = 88.10°, β = 84.50° and γ = 82.63° (Kinnibrugh et al., Journal of Solid State Chemistry, 2012; COD 1563022). The relaxed volume is 3.5% smaller. In the measured cell, the relaxed fractional coordinates put every atom but H within 0.09 Å of its measured place, and every H within 0.25 Å. A measured place of H is often rough, above all where it was found with X-rays, which hardly see H and put it too near the atom that it is bonded to."], "notes_on_the_results": {"notes": ["DFT reaches this structure both by itself and after a learned potential has taken the relaxation's first steps. No distortion of lower symmetry was looked for, except any that an order of spins or orbitals brings, so the crystal may be unstable against one.", "Through its 6 O, Na shares an edge with 1 Na, and corners with 6 P. Through its 1 C and 3 O, each P shares corners with 3 Na.", "No moments survive from a start with parallel spins.", "The band gap is indirect, from the zone-boundary point k = (0.5, 0.5, 0.5) to the zone-boundary point k = (0.5, 0, 0.5). The least direct gap lies at the zone-boundary point k = (0.5, 0.5, 0.5). Here k is in the reciprocal axes of the conventional cell."]}, "run_times": {"relaxation_and_ground_state": ["The learned potential PET-MAD, first guess at the structure, which DFT may not use (64 atoms): 54 s on 4 vCPUs (AMD EPYC).", "r²SCAN+rVV10 single point, 3 runs (64 atoms): from 18 s (16 k-points, spin-polarised) to 35 s (72 k-points) on 16 vCPUs (AMD EPYC), summing to 74 s.", "r²SCAN+rVV10 relaxation, 2 runs (64 atoms, 9 steps): 24 s (12 k-points) and 31 s (18 k-points) on 16 vCPUs (AMD EPYC).", "r²SCAN+rVV10 single point with band energies, 2 runs (64 atoms, 16 k-points): 18 s (bands at 30 k-points) and 27 s (bands at 71 k-points) on 16 vCPUs (AMD EPYC).", "Together these used 50 vCPU-minutes."]}}